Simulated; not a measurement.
{"material": "Pd(001) on ZrO₂(111) (baddeleyite structure)", "family": "metal films on oxides and halides", "design": {"metal": "Pd(001)", "substrate": "ZrO2(111)"}, "interface": "Pd(001) on ZrO₂(111) (baddeleyite structure)", "metal_structure": "fcc", "model": "A clean film on a clean face, at 0 K. It is strained to a common cell with at least six of its atoms to a layer, and never to a smaller one or a multiple of that, even where the two lattices match, so it usually meets the face at many different sites. The work of adhesion is the work to part them, or twice the metal's surface energy if that is less. The contact angle follows from it by the Young–Dupré equation.", "method": "r²SCAN+rVV10 with PAW at 450 eV, in the DFT code. The learned potential PET-MAD searched for the face's reconstruction and the film's placing, and DFT relaxed the lowest that it found, with the ceramic's lower half held and the film's outer layers rigid. There is no dipole correction. Each material's crystal and surface energy, and an insulator's band edges, were calculated once beforehand, and aren't among this design's timed runs.", "check_against_measurements": {"summary": "The work of adhesion was compared with published wetting, mostly read at second hand (Harding 1970, Ogino 1973, Li 1992, Gladkikh 2015, and others). Nearly all is of liquid drops, whose works were divided by 0.78, the median ratio of the liquids' measured tensions to the calculated surface energies. On 46 pairs, changes were 0.73 J/m² off, against 0.84 for predicting none, but changes of substrate alone were no better than predicting none, and Fe, Co and Ni on silica came out about 1 J/m² too low. So the least change is supported only for a change of metal. A single contact angle, fitted to all pairs, does better, at 0.60. Pairs that reacted in the laboratory were left out, though some are allowed here, such as Ti on MgO. The angle was not scored, and the height and the barrier are unchecked. Three pairs that were found later, on Y₂O₃ and BaTiO₃, were missed by 0.4 to 0.6 J/m², and leave those figures nearly as they are. Only 16 of the listed crystals were compared, so the rest are unchecked, as are films of Sb, Bi and compounds.", "properties": {"work of adhesion": {"bar": "missed, with an error in a change of 0.73 J/m² where at most 0.45 was allowed, and 73% of signs right where 80% were needed", "least_change_taken_as_resolved": "0.8 J/m²"}}, "failed": {"a work of adhesion's change between two substrates": "an error in a change of 0.68 J/m², against a bar of 0.45 and 0.60 for predicting no change"}}, "known_limit": "The work to part is the strained film's, while the metal's surface energy is the unstrained one. The contact angle, the cap on the work of adhesion and any interface energy therefore mix the two, and may be biased where the strain changes the film's area by over 5%, as it does in this cell. The size of that bias wasn't calculated.", "work_of_adhesion_J_per_m2": 1.32, "work_to_part_J_per_m2": 1.32, "work_to_part_before_sides_relax_J_per_m2": 1.53, "work_to_part_by_PET_MAD_J_per_m2": 0.8, "given_back_as_sides_relax_J_per_m2": {"film": 0.05, "ceramic": 0.15}, "contact_angle_degrees": 112, "metal_surface_energy_J_per_m2": 2.1, "ceramic_surface_energy_mean_of_both_faces_J_per_m2": 1.57, "first_layer_above_highest_ceramic_atom_angstrom": 1.64, "first_layer_to_nearest_ceramic_atom": {"Pd–O": {"least_angstrom": 2.12, "mean_angstrom": 2.42, "film_atoms": 14, "film_atoms_near_the_least": 10, "near_means_within_angstrom": 0.35}, "Pd–Zr": {"least_angstrom": 2.89, "mean_angstrom": 3.11, "film_atoms": 14, "film_atoms_near_the_least": 10, "near_means_within_angstrom": 0.35}}, "in_the_top_angstrom_of_a_cell_of_the_bare_face": "4 O and 1 Zr", "area_angstrom2": 98.8, "film_principal_strains": [-0.0097, -0.0586], "angle_as_laid_between_film_shortest_in_plane_bond_and_face_shortest_repeat_degrees": 20.7, "k_mesh": [4, 2, 1], "electron_barrier_with_HSE06_edges_eV": 1.95, "ceramic_HSE06_gap_on_its_mesh_eV": 5.23, "barrier_range_over_the_middle_atoms_eV": 0.85, "barrier_definition": "The bulk's HSE06 conduction edge, lined up on the electrostatic potential at the slab's middle atoms, less the slab's r²SCAN+rVV10 Fermi level. The range is the span of those atoms' line-ups. That span is between single sites of a thin, relaxed slab, and isn't the mean's error. In 173 test designs the innermost atoms alone moved the mean by at most about 0.25 eV.", "bulk_HSE06_and_r2SCAN_edges_seconds_on_16_CPUs": 103, "crystals": ["ZrO₂ is indexed in P21/c, with a = 5.131 Å, b = 5.232 Å, c = 5.290 Å, β = 99.2°, as DFT relaxed it."], "structure_relaxed_by_PET_MAD": {"cell_angstrom": [[-3.144, 6.743, 0.0], [-11.512, -6.743, 0.0], [0.0, 0.0, 26.669]], "elements": ["O", "O", "O", "O", "O", "O", "O", "O", "Zr", "Zr", "Zr", "Zr", "Zr", "Zr", "Zr", "Zr", "O", "O", "O", "O", "O", "O", "O", "O", "O", "O", "O", "O", "O", "O", "O", "O", "Zr", "Zr", "Zr", "Zr", "Zr", "Zr", "Zr", "Zr", "O", "O", "O", "O", "O", "O", "O", "O", "O", "O", "O", "O", "O", "O", "O", "O", "Zr", "Zr", "Zr", "Zr", "Zr", "Zr", "Zr", "Zr", "O", "O", "O", "O", "O", "O", "O", "O", "Pd", "Pd", "Pd", "Pd", "Pd", "Pd", "Pd", "Pd", "Pd", "Pd", "Pd", "Pd", "Pd", "Pd", "Pd", "Pd", "Pd", "Pd", "Pd", "Pd", "Pd", "Pd", "Pd", "Pd", "Pd", "Pd", "Pd", "Pd", "Pd", "Pd", "Pd", "Pd", "Pd", "Pd", "Pd", "Pd", "Pd", "Pd", "Pd", "Pd", "Pd", "Pd", "Pd", "Pd", "Pd", "Pd", "Pd", "Pd", "Pd", "Pd", "Pd", "Pd", "Pd", "Pd", "Pd", "Pd"], "positions_angstrom": [[-4.007, 3.567, 5.5], [-8.192, -3.177, 5.5], [-8.403, 2.902, 5.769], [-12.588, -3.841, 5.769], [-3.177, -1.284, 5.839], [-10.505, -1.284, 5.839], [-6.686, -0.474, 6.024], [-14.014, -0.474, 6.024], [-4.341, 5.273, 6.437], [-8.526, -1.471, 6.437], [-4.935, -1.862, 6.503], [-12.264, -1.862, 6.503], [-2.982, 2.312, 6.693], [-10.31, 2.312, 6.693], [-6.967, 1.599, 6.773], [-11.151, -5.144, 6.773], [-1.545, 0.697, 7.093], [-8.874, 0.697, 7.093], [-4.898, 1.574, 7.156], [-9.082, -5.169, 7.156], [-2.702, 4.116, 7.619], [-6.886, -2.627, 7.619], [-7.02, 3.471, 7.751], [-11.204, -3.272, 7.751], [-4.719, -0.917, 8.326], [-12.047, -0.917, 8.326], [-4.878, 5.175, 8.499], [-9.062, -1.568, 8.499], [-6.898, 0.945, 8.73], [-11.082, -5.798, 8.73], [-2.964, 1.859, 8.908], [-10.292, 1.859, 8.908], [-4.876, 0.882, 9.282], [-12.204, 0.882, 9.282], [-1.451, 0.402, 9.359], [-8.779, 0.402, 9.359], [-6.757, 4.445, 9.516], [-10.941, -2.299, 9.516], [-3.296, 3.966, 9.643], [-7.501, -2.774, 9.632], [-5.18, 2.999, 9.994], [-9.365, -3.767, 9.988], [-5.476, -2.85, 10.185], [-12.812, -2.826, 10.203], [-3.322, -0.332, 10.383], [-10.629, -0.361, 10.373], [-3.496, 5.763, 10.582], [-7.635, -0.952, 10.536], [-1.136, 1.374, 11.175], [-8.531, 1.367, 11.172], [-5.47, 0.774, 11.307], [-12.76, 0.734, 11.339], [-3.279, 3.277, 11.756], [-7.477, -3.421, 11.709], [-6.669, 4.167, 11.802], [-10.833, -2.652, 11.788], [-8.59, 3.205, 12.171], [-12.736, -3.571, 12.204], [-5.19, 2.663, 12.191], [-9.324, -4.133, 12.219], [-0.053, -0.069, 12.405], [-7.384, -0.027, 12.357], [-3.891, -0.45, 12.423], [-11.141, -0.521, 12.426], [-5.749, -1.42, 12.765], [-12.994, -1.452, 12.831], [-1.924, -0.56, 13.025], [-9.152, -0.768, 12.964], [-7.078, 1.94, 13.095], [-11.188, -4.891, 13.145], [-4.186, 1.329, 13.417], [-11.217, 1.311, 13.337], [-11.126, 0.182, 15.227], [-12.913, 3.725, 15.052], [-13.715, 1.251, 15.127], [-14.784, -1.156, 15.159], [-15.475, 4.626, 14.891], [-16.289, 2.174, 15.099], [-17.274, -0.239, 15.1], [-18.106, -2.68, 15.1], [-18.772, 3.118, 15.05], [-19.95, 0.722, 15.187], [-20.598, -1.812, 14.9], [-10.432, 2.719, 14.957], [-22.527, 1.807, 15.071], [-11.637, 5.984, 14.998], [-9.405, 1.028, 17.146], [-11.033, 4.362, 17.088], [-12.022, 1.982, 17.178], [-12.984, -0.441, 17.159], [-13.565, 5.364, 17.178], [-14.577, 2.991, 17.121], [-15.507, 0.536, 17.2], [-16.467, -1.921, 17.168], [-17.08, 3.882, 17.157], [-18.052, 1.466, 17.165], [-19.007, -0.943, 17.16], [-20.047, -3.291, 17.118], [-20.638, 2.434, 17.2], [-21.565, -0.004, 17.118], [-11.216, 0.284, 19.223], [-12.788, 3.655, 19.223], [-13.759, 1.247, 19.223], [-14.73, -1.161, 19.223], [-15.331, 4.619, 19.223], [-16.302, 2.21, 19.223], [-17.273, -0.198, 19.223], [-18.244, -2.606, 19.223], [-18.845, 3.174, 19.223], [-19.816, 0.765, 19.223], [-20.787, -1.643, 19.223], [-10.246, 2.692, 19.223], [-22.359, 1.729, 19.223], [-11.818, 6.064, 19.223], [-9.46, 1.006, 21.169], [-11.032, 4.378, 21.169], [-12.002, 1.97, 21.169], [-12.973, -0.439, 21.169], [-13.574, 5.341, 21.169], [-14.545, 2.933, 21.169], [-15.516, 0.524, 21.169], [-16.487, -1.884, 21.169], [-17.088, 3.896, 21.169], [-18.059, 1.488, 21.169], [-19.03, -0.92, 21.169], [-20.001, -3.329, 21.169], [-20.602, 2.451, 21.169], [-21.573, 0.043, 21.169]]}, "structure_relaxed_by_DFT": {"cell_angstrom": [[-3.144, 6.743, 0.0], [-11.512, -6.743, 0.0], [0.0, 0.0, 26.669]], "elements": ["O", "O", "O", "O", "O", "O", "O", "O", "Zr", "Zr", "Zr", "Zr", "Zr", "Zr", "Zr", "Zr", "O", "O", "O", "O", "O", "O", "O", "O", "O", "O", "O", "O", "O", "O", "O", "O", "Zr", "Zr", "Zr", "Zr", "Zr", "Zr", "Zr", "Zr", "O", "O", "O", "O", "O", "O", "O", "O", "O", "O", "O", "O", "O", "O", "O", "O", "Zr", "Zr", "Zr", "Zr", "Zr", "Zr", "Zr", "Zr", "O", "O", "O", "O", "O", "O", "O", "O", "Pd", "Pd", "Pd", "Pd", "Pd", "Pd", "Pd", "Pd", "Pd", "Pd", "Pd", "Pd", "Pd", "Pd", "Pd", "Pd", "Pd", "Pd", "Pd", "Pd", "Pd", "Pd", "Pd", "Pd", "Pd", "Pd", "Pd", "Pd", "Pd", "Pd", "Pd", "Pd", "Pd", "Pd", "Pd", "Pd", "Pd", "Pd", "Pd", "Pd", "Pd", "Pd", "Pd", "Pd", "Pd", "Pd", "Pd", "Pd", "Pd", "Pd", "Pd", "Pd", "Pd", "Pd", "Pd", "Pd"], "positions_angstrom": [[-4.007, 3.567, 5.5], [-8.192, -3.177, 5.5], [-8.403, 2.902, 5.769], [-12.588, -3.841, 5.769], [-3.177, -1.284, 5.839], [-10.505, -1.284, 5.839], [-6.686, -0.474, 6.024], [-14.014, -0.474, 6.024], [-4.341, 5.273, 6.437], [-8.526, -1.471, 6.437], [-4.935, -1.862, 6.503], [-12.264, -1.862, 6.503], [-2.982, 2.312, 6.693], [-10.31, 2.312, 6.693], [-6.967, 1.599, 6.773], [-11.151, -5.144, 6.773], [-1.545, 0.697, 7.093], [-8.874, 0.697, 7.093], [-4.898, 1.574, 7.156], [-9.082, -5.169, 7.156], [-2.702, 4.116, 7.619], [-6.886, -2.627, 7.619], [-7.02, 3.471, 7.751], [-11.204, -3.272, 7.751], [-4.719, -0.917, 8.326], [-12.047, -0.917, 8.326], [-4.878, 5.175, 8.499], [-9.062, -1.568, 8.499], [-6.898, 0.945, 8.73], [-11.082, -5.798, 8.73], [-2.964, 1.859, 8.908], [-10.292, 1.859, 8.908], [-4.876, 0.882, 9.282], [-12.204, 0.882, 9.282], [-1.451, 0.402, 9.359], [-8.779, 0.402, 9.359], [-6.757, 4.445, 9.516], [-10.941, -2.299, 9.516], [-3.292, 3.964, 9.646], [-7.496, -2.774, 9.636], [-5.187, 3.0, 9.995], [-9.366, -3.764, 9.984], [-5.479, -2.839, 10.176], [-12.813, -2.816, 10.185], [-3.318, -0.333, 10.373], [-10.629, -0.354, 10.362], [-3.494, 5.757, 10.569], [-7.638, -0.956, 10.531], [-1.116, 1.39, 11.134], [-8.519, 1.377, 11.156], [-5.464, 0.765, 11.292], [-12.757, 0.731, 11.322], [-3.276, 3.255, 11.738], [-7.471, -3.43, 11.7], [-6.677, 4.164, 11.792], [-10.836, -2.64, 11.771], [-8.59, 3.202, 12.173], [-12.732, -3.573, 12.195], [-5.184, 2.672, 12.188], [-9.323, -4.12, 12.218], [-0.035, -0.071, 12.385], [-7.379, -0.035, 12.351], [-3.901, -0.46, 12.407], [-11.172, -0.523, 12.404], [-5.769, -1.427, 12.748], [-13.02, -1.459, 12.784], [-1.929, -0.512, 12.95], [-9.17, -0.735, 12.917], [-7.07, 1.932, 13.072], [-11.194, -4.879, 13.096], [-4.192, 1.312, 13.384], [-11.23, 1.306, 13.302], [-11.212, 0.228, 15.198], [-12.81, 3.649, 14.999], [-13.783, 1.245, 15.083], [-14.712, -1.197, 15.092], [-15.346, 4.592, 14.902], [-16.355, 2.216, 15.033], [-17.188, -0.259, 15.031], [-18.206, -2.633, 15.035], [-18.839, 3.174, 14.988], [-19.845, 0.721, 15.172], [-20.724, -1.714, 14.916], [-10.301, 2.699, 14.877], [-22.437, 1.742, 15.06], [-11.784, 6.005, 14.98], [-9.415, 1.006, 17.09], [-11.02, 4.366, 17.04], [-12.012, 1.989, 17.112], [-12.984, -0.444, 17.107], [-13.567, 5.338, 17.101], [-14.572, 2.961, 17.069], [-15.514, 0.522, 17.12], [-16.465, -1.916, 17.101], [-17.08, 3.88, 17.102], [-18.047, 1.468, 17.1], [-18.994, -0.958, 17.101], [-20.047, -3.316, 17.066], [-20.628, 2.452, 17.122], [-21.552, 0.004, 17.064], [-11.212, 0.278, 19.141], [-12.784, 3.65, 19.141], [-13.755, 1.242, 19.141], [-14.726, -1.167, 19.141], [-15.327, 4.613, 19.141], [-16.298, 2.205, 19.141], [-17.269, -0.203, 19.141], [-18.24, -2.612, 19.141], [-18.84, 3.168, 19.141], [-19.812, 0.76, 19.141], [-20.782, -1.648, 19.141], [-10.241, 2.687, 19.141], [-22.354, 1.723, 19.141], [-11.813, 6.058, 19.141], [-9.455, 1.001, 21.087], [-11.027, 4.373, 21.087], [-11.998, 1.964, 21.087], [-12.969, -0.444, 21.087], [-13.57, 5.336, 21.087], [-14.541, 2.928, 21.087], [-15.512, 0.519, 21.087], [-16.483, -1.889, 21.087], [-17.084, 3.891, 21.087], [-18.055, 1.482, 21.087], [-19.026, -0.926, 21.087], [-19.996, -3.334, 21.087], [-20.597, 2.446, 21.087], [-21.568, 0.038, 21.087]]}, "run_times": ["search of a film's placings with PET-MAD (128 atoms): 157 s on 16 vCPUs (AMD EPYC).", "r²SCAN+rVV10 relaxation of a slab, 5 runs (56 to 128 atoms): 52 to 717 s each on 16 vCPUs (AMD EPYC).", "r²SCAN+rVV10 levels of a slab (128 atoms): 106 s on 16 vCPUs (AMD EPYC)."]}